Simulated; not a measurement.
{"formula": "MgInNpCl6", "space_group": "P-31c", "property": "orbital make-up of the electronic states", "method": {"name": "r²SCAN+U (U = 1 eV on Np), with Löwdin's projections of the states", "program": "dft", "known_error": "We haven't tested it with a U on an f shell, and without a U another choice of orbitals often changes a share by 10 to 60% of itself, and typically moves a centre by 0.1 eV, or by 0.3 for an early metal's d and 0.7 for a metal's p."}, "notes": ["The DFT code projects the states on free atoms' orbitals, made orthogonal by Löwdin's method, and our own script averages over energy, so counts and shares are approximate.", "A shell's centre is the mean energy of the middle 80% of its filled states, over all its element's atoms, and its marks are the means around their 10% and 90% points. Its count includes its share of the bonds, so a formally empty shell has one too.", "Energies are from the valence-band top, and states are counted down to −12 eV, or −17 for In 5s, In 5p, Np 6d and Cl 3p. A shell may have gaps between its marks, so its centre is a mean and needn't be a level. Weight in a distant band can pull a mark far out, and the centre too.", "The U lowers the filled states of the shell that it acts on and raises the empty ones, so these figures depend on its size.", "In reality the 5f states of Np are much changed by spin–orbit coupling and by correlation, which are left out, so their figures are only a rough guide.", "The shares of the highest filled and the lowest empty state are means over any states that are degenerate with them. Those within 0.3 eV can differ, since a flatter band nearby can outweigh that state.", "The rest of the states lies in shells that aren't named, such as most elements' outer s, or in no orbital, as between the atoms. Most metals' empty p shells aren't projected on, so their neighbours' counts and shares take in part of that weight.", "The d shell of Np is wide enough to take in part of the neighbours' states, so its weight in the filled states can be too high.", "These states are calculated without spin–orbit coupling, which would split In 5p.", "The remaining notes are on the crystal's structure and ground state.", "The ground state's moments on neptunium are the spins alone, without the orbital moments that spin–orbit coupling brings. The real moments on neptunium, and their order, may be quite different, or they may vanish.", "With spin–orbit coupling a gap in r²SCAN+U is usually too narrow, so it needn't be nearer the real one than the gap without.", "r²SCAN+U can choose the wrong magnetic order, or give one to a crystal that really has none."], "caution": "The crystal's structure or ground state is in some doubt; see the notes after the results.", "structure": {"cell": {"a": 6.947, "c": 13.443}, "sites": [["Mg", "2c", "1/3", "2/3", 0.25], ["In", "2b", 0, 0, 0], ["Np", "2d", "2/3", "1/3", 0.25], ["Cl", "12i", 0.0267, 0.3822, 0.1418]], "relaxed_in": "r²SCAN+U (U = 1 eV on Np)", "starting_structure": "a calculated one from the Alexandria database"}, "values": {"filled_shells": {"In 5s": {"electrons_per_atom": 2.0, "centre_eV": -2.27, "lower_mark_eV": -4.9, "upper_mark_eV": -0.8}, "In 5p": {"electrons_per_atom": 0.6, "centre_eV": null, "lower_mark_eV": null, "upper_mark_eV": -2.7}, "Np 6d": {"electrons_per_atom": 1.6, "centre_eV": null, "lower_mark_eV": null, "upper_mark_eV": -2.7}, "Np 5f": {"electrons_per_atom": 4.2, "centre_eV": -0.23, "lower_mark_eV": -1.9, "upper_mark_eV": 0.0}, "Cl 3p": {"electrons_per_atom": 5.5, "centre_eV": -3.15, "lower_mark_eV": -4.4, "upper_mark_eV": -2.3}}, "shares_within_0.3_eV_of_the_valence_band_top_percent": {"Np 5f": 90, "Cl 3p": 8, "In 5s": 1, "the rest": 1}, "shares_within_0.3_eV_of_the_conduction_band_bottom_percent": {"Np 5f": 95, "Cl 3p": 2, "In 5p": 1, "the rest": 1}, "shares_of_the_highest_filled_state_percent": {"Np 5f": 80, "Cl 3p": 15, "In 5s": 3, "the rest": 1}, "shares_of_the_lowest_empty_state_percent": {"Np 5f": 97, "Cl 3p": 1, "the rest": 1}, "other_spins_edge_below_the_valence_band_top_eV": 0.6, "other_spins_edge_above_the_conduction_band_bottom_eV": 0.82, "top_and_bottom_have_opposite_spins": false}, "ground_state": {"method": "r²SCAN+U", "program": "dft", "energy_above_hull_meV_per_atom": 60, "magnetic_order": "ferromagnetic", "kind_of_order_is_decided_in_this_method": false}, "notes_on_the_results": {"notes": ["Part of In 5p lies far down, among the s bands, which pull its lower mark down to −15.3 eV, and can pull its centre too, which comes out at −5.55 eV, so neither is given as a value.", "Part of Np 6d lies far down, among the s bands, which pull its lower mark down to −15.3 eV, and can pull its centre too, which comes out at −5.73 eV, so neither is given as a value.", "The remaining notes are on the crystal's structure and ground state.", "The magnetic order is undecided, since the lowest states are too close to rank with confidence.", "The electrons with a U may settle in several states, and this is the lowest that a search found in this cell."]}, "run_times": {"this_property": ["r²SCAN+U single point with density of states (18 atoms, 48 k-points, 405-point k-mesh for the density of states, spin-polarised): 79 s on 16 vCPUs (Intel Xeon)."]}}